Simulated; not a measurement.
{"series": "Guests making the same hops into vacancies of amorphous Ru₃₇Ta₃₇N₂₆, in which only the guest changes", "guest": "Pd", "host": "amorphous Ru₃₇Ta₃₇N₂₆", "what": "One Pd atom on a site of Ru or Ta, hopping into a vacancy of that site's element beside it. A real glass needn't diffuse by vacancies, which can close up, above all when it's warm.", "method": "Plane-wave PAW DFT in our DFT code, in neutral cells at the host's own lattice, with a Gaussian smearing of 0.1 eV and no vibrational terms. r²SCAN relaxed the atoms to about 0.025 eV/Å, and ran climbing-image elastic bands to 0.06, at the one k-point (¼, ¼, ¼) and without the program's default test that a top has only one unstable direction. Its energies are single points with a search for lower electronic states, on a shifted 2×2×2 mesh, with a smooth cutoff centred on 510 eV, and are extrapolated to no smearing. PBEsol and RPBE have the same structures, scaled to the host's volume in that functional, with no relaxation or search of their own, so a very low barrier can come out negative. They start from r²SCAN's state, or for a foreign guest from V to Ni afresh, with a moment on it.", "search": "The learned potential PET-MAD-S 1.6 tried 24 random vacancies, each with up to three of its nearest like atoms. 21 stayed open at both ends of a hop with a barrier, and each took its easiest such hop. r²SCAN ran 12 of them for the host's own atom, and these are among those that it confirmed. So they aren't a fair sample of all its sites, and probably favour that atom over a guest. A guest starts from that atom's band. The potential also relaxed three bowed paths for it, and r²SCAN ran the lowest that went another way, if that was about as low. Other neighbours' hops, and the vacancy's way back round the guest, weren't tried.", "definitions": "The substitution energy is that of exchanging a host atom for the guest, with both elements as reservoirs. It and the binding count from any lower state to which the host relaxed once its atom was put back (host_settled_by_eV). A vacancy's formation energy is against its own element too. The binding is positive where the guest makes the vacancy cheaper to form. The barrier is the path's top over its start. The activation over the host's own atom is the guest's barrier, less that atom's on the same hop and less the binding. An element's reference is its crystal, relaxed in each functional: face-centred cubic Pd (μB an atom: 0.4 in r²SCAN, 0.2 in PBEsol, 0.4 in RPBE, though the real metal is no magnet); hexagonal close-packed Ru; body-centred cubic Ta. A rate is (kT/h) exp(−barrier/kT), with that prefactor assumed, for a guest that is already at the start. It ignores the hop back, and so is no rate of diffusion. Neighbours lie within 0.45 Å of the sum of the two covalent radii. Charges and volumes are Bader's, and are null where the program warned of unstable basins at or beside the guest, and for Be, whose charges proved erratic. Moments are Hirshfeld's, and in a host that is otherwise no magnet a small one on the cell alone may be an artefact. atoms_near lists those within 3.6 Å of the guest, by their x, y and z from it in Å. band is at the one k-point, and gives each image's distance of the guest from its start in Å, and its energy in eV. Of the other bands, an unfinished one was usually stopped as too high, so its top is no saddle, and one to no well ends under 0.05 eV below its top. band's_warnings are the program's own codes. estimated_change_at_a_relaxed_volume_eV comes from the pressures and the bulk modulus, and isn't included in any value.", "lab_check": "This sort of host hasn't been checked. In metallic glasses, changes between guests in the main method's mean activation over the host's own atom missed those in measured activation energies of diffusion by 105% of their size.", "known_errors": "Sites differ, and one guest's barriers in one host scatter by a median 60% of their mean. A missed path leaves a barrier too high. Twice as many bowed paths from another seed moved 48 barriers by a mean of 0.000 eV (0.0% of their mean size). Going from the one k-point to the mesh moved 1309 barriers of voids and vacancies by a mean of 0.05 eV (5% of their mean size), and a 3×3×3 mesh then moved 16 voids' barriers by a mean of 0.02 eV (1% of their mean size). VASP's r²SCAN, on the same structures, differed from 23 barriers by a mean of 0.005 eV (0.5% of their mean size). The test of a top's order left 13 voids' barriers unchanged, 12 of them in metallic glasses. Three more, in trial cells of nitrides, gave no comparison, as the repeat found a lower start. No larger cell was tried.", "the_host": {"cells": "3 periodic cells with no surface, chosen from four or five for a low energy and no strong Bragg peak, though so small a cell can be partly ordered or demixed. Learned potentials quenched them from the melt (NEP89, under 1 GPa, at about 40 and 100 K/ps), with springs to keep hot anions from pairing. The learned PET-MAD-S 1.6 annealed each briefly and kept whichever of 540 or more local disturbances, swaps of unlike atoms among them, lowered it, and r²SCAN relaxed it to about zero stress. Such a glass can still settle further, and a deposited film can be more porous, less pure or crystalline.", "atoms_in_a_cell": {"N": 28, "Ru": 40, "Ta": 40}, "in_r²SCAN_without_spin": {"density_g_cm3": 13.24, "one_cell's_rough_bulk_modulus_GPa": 230, "states_at_the_Fermi_level_per_eV_and_atom": 0.48, "mean_Bader_charges_e": {"N": -1.59, "Ru": -0.57, "Ta": 1.68}}}, "over_the_hops": {"on_Ru_sites": {"substitution_energy_eV": {"count": 2, "mean": {"r²SCAN": 0.17, "PBEsol": 0.02, "RPBE": 0.09}, "r²SCAN's_range": [0.1, 0.23], "r²SCAN's_standard_error": 0.07, "methods'_agreement_beyond_0.05_eV": {"on_each_member's_sign": {"agree": 1, "disagree": 1}, "on_each_pair's_order": {"agree": 1, "disagree": 0}}}, "binding_to_the_vacancy_eV": {"count": 2, "mean": {"r²SCAN": 0.07, "PBEsol": 0.04, "RPBE": 0.03}, "r²SCAN's_range": [0.06, 0.08], "r²SCAN's_standard_error": 0.01, "methods'_agreement_beyond_0.05_eV": {"on_each_member's_sign": {"agree": 1, "disagree": 0, "too_close_to_tell": 1}, "on_each_pair's_order": {"agree": 0, "disagree": 0, "too_close_to_tell": 1}}}, "barrier_eV": {"count": 2, "mean": {"r²SCAN": 0.79, "PBEsol": 0.83, "RPBE": 0.71}, "r²SCAN's_range": [0.25, 1.33], "r²SCAN's_standard_error": 0.54, "methods'_agreement_beyond_0.05_eV": {"on_each_member's_sign": {"agree": 2, "disagree": 0}, "on_each_pair's_order": {"agree": 1, "disagree": 0}}}, "activation_over_the_host's_own_atom_eV": {"count": 2, "mean": {"r²SCAN": -0.73, "PBEsol": -0.6, "RPBE": -0.68}, "r²SCAN's_range": [-0.82, -0.65], "r²SCAN's_standard_error": 0.08, "methods'_agreement_beyond_0.05_eV": {"on_each_member's_sign": {"agree": 2, "disagree": 0}, "on_each_pair's_order": {"agree": 1, "disagree": 0}}}}, "on_Ta_sites": {"substitution_energy_eV": {"count": 2, "mean": {"r²SCAN": 2.0, "PBEsol": 2.04, "RPBE": 1.86}, "r²SCAN's_range": [1.29, 2.72], "r²SCAN's_standard_error": 0.72, "methods'_agreement_beyond_0.05_eV": {"on_each_member's_sign": {"agree": 2, "disagree": 0}, "on_each_pair's_order": {"agree": 1, "disagree": 0}}}, "binding_to_the_vacancy_eV": {"count": 1, "mean": {"r²SCAN": -0.42, "PBEsol": -0.43, "RPBE": -0.34}, "methods'_agreement_beyond_0.05_eV": {"on_each_member's_sign": {"agree": 1, "disagree": 0}}}, "barrier_eV": {"count": 2, "mean": {"r²SCAN": 1.18, "PBEsol": 1.29, "RPBE": 1.09}, "r²SCAN's_range": [1.0, 1.36], "r²SCAN's_standard_error": 0.18, "methods'_agreement_beyond_0.05_eV": {"on_each_member's_sign": {"agree": 2, "disagree": 0}, "on_each_pair's_order": {"agree": 1, "disagree": 0}}}, "activation_over_the_host's_own_atom_eV": {"count": 1, "mean": {"r²SCAN": -0.05, "PBEsol": -0.18, "RPBE": -0.39}, "methods'_agreement_beyond_0.05_eV": {"on_each_member's_sign": {"agree": 1, "disagree": 0}}}}}, "hops": [{"hop": 1, "cell": 1, "between_sites_of": "Ru", "barrier_eV": {"r²SCAN": 0.25, "PBEsol": 0.39, "RPBE": 0.19}, "end_over_start_eV": {"r²SCAN": -0.17, "PBEsol": -0.32, "RPBE": -0.26}, "substitution_energy_eV": {"r²SCAN": 0.23, "PBEsol": 0.09, "RPBE": 0.2}, "binding_to_the_vacancy_eV": {"r²SCAN": 0.08, "PBEsol": 0.06, "RPBE": 0.06}, "activation_over_the_host's_own_atom_eV": {"r²SCAN": -0.65, "PBEsol": -0.41, "RPBE": -0.6}, "barrier_of_the_host's_own_atom_eV": {"r²SCAN": 0.83, "PBEsol": 0.74, "RPBE": 0.73}, "vacancy's_formation_energy_with_no_guest_eV": {"PBEsol": 1.61, "RPBE": 1.44}, "log10_of_the_hop's_rate_per_s": {"100 °C": {"r²SCAN": 9.5, "PBEsol": 7.6, "RPBE": 10.4, "spread": 2.8}, "400 °C": {"r²SCAN": 11.3, "PBEsol": 10.2, "RPBE": 11.8, "spread": 1.6}}, "in_r²SCAN": {"with_no_vacancy": {"distance_from_the_site_Å": 0.1, "neighbours": {"Ru": {"count": 7, "shortest_Å": 2.56, "mean_Å": 2.76}, "Ta": {"count": 5, "shortest_Å": 2.72, "mean_Å": 2.88}}, "charge_e": -0.7, "volume_Å³": 16.1, "moment_μB": 0.0}, "at_the_start": {"neighbours": {"Ru": {"count": 6, "shortest_Å": 2.59, "mean_Å": 2.78}, "Ta": {"count": 5, "shortest_Å": 2.61, "mean_Å": 2.86}}, "charge_e": -0.74, "volume_Å³": 17.3, "moment_μB": 0.0, "atoms_near": "Ru -1.66 0.78 -1.82; Ta 2.50 0.74 -0.13; Ru 0.29 -1.47 2.19; Ru 1.28 1.03 2.13; Ta -2.22 -1.33 0.84; Ta 0.80 -0.27 -2.63; Ta -0.83 2.63 0.34; Ru -1.47 0.59 2.36; Ru 0.80 2.21 -1.73; Ru -0.27 -2.95 -0.08; Ta -1.64 -1.83 -2.37; Ru -3.06 1.58 0.51"}, "at_the_top": {"neighbours": {"Ru": {"count": 5, "shortest_Å": 2.64, "mean_Å": 2.85}, "Ta": {"count": 5, "shortest_Å": 2.63, "mean_Å": 2.92}}, "charge_e": -0.63, "volume_Å³": 18.5, "moment_μB": 0.0, "atoms_near": "Ta 1.78 1.93 0.19; Ru -0.94 -2.47 -0.04; Ta 0.29 0.85 -2.50; Ru -0.72 -0.83 2.52; Ta -2.67 -0.40 0.85; Ru -1.94 1.59 -1.40; Ru 0.44 1.75 2.27; Ru 2.58 -0.47 -1.59; Ta 0.87 -2.19 -2.19; Ta -2.14 -0.99 -2.22"}, "moving_most_across_the_top": "the guest", "at_the_end": {"neighbours": {"Ru": {"count": 5, "shortest_Å": 2.63, "mean_Å": 2.79}, "Ta": {"count": 5, "shortest_Å": 2.61, "mean_Å": 2.86}}, "charge_e": -0.83, "volume_Å³": 18.4, "moment_μB": 0.0}, "jump_Å": 2.32, "neighbours_left_behind": 7, "other_atoms_that_moved_over_1_Å": [], "band": [[0.0, 0.0], [0.1, 0.04], [0.3, 0.19], [0.6, 0.28], [1.1, 0.3], [1.8, 0.13], [2.2, -0.16], [2.3, -0.02], [2.3, -0.18]], "moved_with_spin": false, "rise_in_the_cell's_pressure_from_start_to_top_GPa": 1.02, "estimated_change_at_a_relaxed_volume_eV": {"barrier": 0.04}}}, {"hop": 2, "cell": 1, "between_sites_of": "Ta", "doubts": ["Some of these results are doubtful; see the notes after them."], "barrier_eV": {"r²SCAN": 1.0, "PBEsol": 0.83, "RPBE": 0.85}, "end_over_start_eV": {"r²SCAN": 0.4, "PBEsol": 0.2, "RPBE": 0.29}, "substitution_energy_eV": {"r²SCAN": 1.29, "PBEsol": 1.37, "RPBE": 1.23}, "binding_to_the_vacancy_eV": {"r²SCAN": -0.42, "PBEsol": -0.43, "RPBE": -0.34}, "activation_over_the_host's_own_atom_eV": {"r²SCAN": -0.05, "PBEsol": -0.18, "RPBE": -0.39}, "barrier_of_the_host's_own_atom_eV": {"r²SCAN": 1.47, "PBEsol": 1.43, "RPBE": 1.57}, "vacancy's_formation_energy_with_no_guest_eV": {"r²SCAN": 2.0, "PBEsol": 2.26, "RPBE": 1.8}, "log10_of_the_hop's_rate_per_s": {"100 °C": {"r²SCAN": -0.6, "PBEsol": 1.7, "RPBE": 1.4, "spread": 2.3}, "400 °C": {"r²SCAN": 5.7, "PBEsol": 7.0, "RPBE": 6.8, "spread": 1.3}}, "in_r²SCAN": {"with_no_vacancy": {"distance_from_the_site_Å": 0.8, "neighbours": {"N": {"count": 1, "shortest_Å": 2.36, "mean_Å": 2.36}, "Ru": {"count": 4, "shortest_Å": 2.58, "mean_Å": 2.72}, "Ta": {"count": 5, "shortest_Å": 2.56, "mean_Å": 2.82}}, "charge_e": -0.57, "volume_Å³": 16.4, "moment_μB": 0.0}, "at_the_start": {"neighbours": {"N": {"count": 1, "shortest_Å": 2.3, "mean_Å": 2.3}, "Ru": {"count": 5, "shortest_Å": 2.61, "mean_Å": 2.85}, "Ta": {"count": 6, "shortest_Å": 2.68, "mean_Å": 2.95}}, "charge_e": -0.39, "volume_Å³": 16.3, "moment_μB": 0.0, "atoms_near": "N -1.60 -1.58 -0.52; Ru -0.33 2.52 -0.56; N 0.80 -2.49 0.42; Ta 2.35 1.24 -0.33; Ru 0.98 -1.37 2.21; Ta -0.09 -2.41 -1.54; Ru 1.43 -0.42 -2.47; Ru 1.16 1.81 1.96; N -2.17 1.45 -1.28; Ta -2.49 1.37 0.75; Ta -1.27 -2.36 1.35; Ru -0.70 1.15 -2.76; Ta 2.62 -1.65 -0.16; Ta -0.84 0.32 3.01; N -2.44 -0.47 1.98"}, "at_the_top": {"neighbours": {"N": {"count": 2, "shortest_Å": 2.07, "mean_Å": 2.09}, "Ru": {"count": 3, "shortest_Å": 2.55, "mean_Å": 2.62}, "Ta": {"count": 4, "shortest_Å": 2.8, "mean_Å": 3.09}}, "charge_e": 0.01, "volume_Å³": 17.4, "moment_μB": 0.0, "atoms_near": "N -1.73 1.14 -0.03; N -0.87 -1.84 0.55; Ru 0.57 1.90 -1.60; Ru 0.56 2.34 1.00; Ru 2.22 -0.73 -1.37; Ta 0.68 -2.68 -0.44; Ta -1.92 1.36 1.95; Ta 2.92 0.94 0.71; Ta -2.48 -2.18 -0.59; N 1.53 -2.68 1.51; N -1.66 -0.63 3.00; Ta -0.51 -2.54 2.45"}, "moving_most_across_the_top": "the guest", "at_the_end": {"neighbours": {"N": {"count": 1, "shortest_Å": 2.4, "mean_Å": 2.4}, "Ru": {"count": 5, "shortest_Å": 2.57, "mean_Å": 2.8}, "Ta": {"count": 5, "shortest_Å": 2.78, "mean_Å": 3.07}}, "charge_e": -0.21, "volume_Å³": 16.5, "moment_μB": 0.0}, "jump_Å": 3.25, "neighbours_left_behind": 9, "other_atoms_that_moved_over_1_Å": ["Ru 1.1"], "band": [[0.0, 0.0], [0.1, 0.09], [0.1, 0.03], [0.4, 0.33], [1.0, 0.84], [1.4, 0.93], [1.8, 0.74], [2.2, 0.67], [2.8, 0.76], [3.2, 0.58], [3.2, 0.44]], "moved_with_spin": false, "rise_in_the_cell's_pressure_from_start_to_top_GPa": 0.69, "estimated_change_at_a_relaxed_volume_eV": {"barrier": 0.04}}, "notes_on_the_results": {"doubts": ["At the start, a host atom lies over 1 Å from its place in the hop of the host's own atom."]}}, {"hop": 3, "cell": 2, "between_sites_of": "Ta", "no_binding": "Beside the vacancy the guest led to an arrangement that is lower for the host's own atom too, and that gain would count as binding.", "doubts": ["Some of these results are doubtful; see the notes after them."], "barrier_eV": {"r²SCAN": 1.36, "PBEsol": 1.76, "RPBE": 1.34}, "end_over_start_eV": {"r²SCAN": 0.76, "PBEsol": 1.07, "RPBE": 0.76}, "substitution_energy_eV": {"r²SCAN": 2.72, "PBEsol": 2.72, "RPBE": 2.48}, "barrier_of_the_host's_own_atom_eV": {"r²SCAN": 1.54, "PBEsol": 1.68, "RPBE": 1.43}, "vacancy's_formation_energy_with_no_guest_eV": {"r²SCAN": 2.91, "PBEsol": 3.19, "RPBE": 2.65}, "log10_of_the_hop's_rate_per_s": {"100 °C": {"r²SCAN": -5.5, "PBEsol": -10.9, "RPBE": -5.1, "spread": 5.8}, "400 °C": {"r²SCAN": 3.0, "PBEsol": 0.0, "RPBE": 3.1, "spread": 3.1}}, "in_r²SCAN": {"with_no_vacancy": {"distance_from_the_site_Å": 0.3, "neighbours": {"N": {"count": 3, "shortest_Å": 2.16, "mean_Å": 2.2}, "Ru": {"count": 3, "shortest_Å": 2.74, "mean_Å": 2.89}, "Ta": {"count": 6, "shortest_Å": 2.9, "mean_Å": 3.11}}, "charge_e": 0.11, "volume_Å³": 17.7, "moment_μB": 0.0}, "at_the_start": {"neighbours": {"N": {"count": 2, "shortest_Å": 2.2, "mean_Å": 2.29}, "Ru": {"count": 3, "shortest_Å": 2.65, "mean_Å": 2.76}, "Ta": {"count": 5, "shortest_Å": 2.96, "mean_Å": 3.11}}, "charge_e": -0.09, "volume_Å³": 19.4, "moment_μB": 0.0, "atoms_near": "N 2.10 -0.56 0.34; N 0.79 2.09 0.83; Ru -2.02 0.32 -1.69; Ru -0.97 2.63 -0.15; Ru 0.30 -0.18 -2.81; Ta -2.72 0.92 0.73; Ta 2.52 0.45 -1.50; N -0.78 -2.79 -0.80; Ta -2.34 -2.01 0.26; Ta 2.49 1.17 1.51; N -2.37 -0.81 1.94; Ta -0.19 2.20 2.54"}, "at_the_top": {"neighbours": {"N": {"count": 2, "shortest_Å": 2.03, "mean_Å": 2.11}, "Ru": {"count": 3, "shortest_Å": 2.56, "mean_Å": 2.73}, "Ta": {"count": 4, "shortest_Å": 2.79, "mean_Å": 3.09}}, "charge_e": 0.07, "volume_Å³": 17.9, "moment_μB": 0.0, "atoms_near": "N -0.63 -1.17 1.53; N 2.03 0.25 0.81; Ru 0.06 0.82 -2.42; Ru -2.17 1.16 -1.08; Ta 2.23 1.34 -1.00; Ta -2.44 -1.27 0.83; Ru -1.88 -1.18 -1.91; N 0.57 2.70 1.30; Ta 0.08 -2.90 1.29; N 1.84 -2.99 0.16; Ta 3.16 -1.34 0.79; Ru 2.38 -0.59 -2.60"}, "moving_most_across_the_top": "the guest", "at_the_end": {"neighbours": {"N": {"count": 1, "shortest_Å": 2.11, "mean_Å": 2.11}, "Ru": {"count": 5, "shortest_Å": 2.56, "mean_Å": 2.73}, "Ta": {"count": 4, "shortest_Å": 2.89, "mean_Å": 3.07}}, "charge_e": -0.08, "volume_Å³": 16.9, "moment_μB": 0.0}, "jump_Å": 2.44, "neighbours_left_behind": 7, "other_atoms_that_moved_over_1_Å": ["N 1.6"], "band": [[0.0, 0.0], [0.1, 0.23], [0.1, 0.63], [0.1, 0.97], [1.0, 1.28], [1.9, 1.03], [2.7, 0.61], [2.6, 0.62], [2.4, 0.65]], "band's_warnings": ["neb_end_point"], "moved_with_spin": false, "rise_in_the_cell's_pressure_from_start_to_top_GPa": 1.39, "estimated_change_at_a_relaxed_volume_eV": {"barrier": 0.07}}, "notes_on_the_results": {"doubts": ["At the start, a host atom lies over 1 Å from its place in the hop of the host's own atom."]}}, {"hop": 4, "cell": 3, "between_sites_of": "Ru", "doubts": ["Some of these results are doubtful; see the notes after them."], "barrier_eV": {"r²SCAN": 1.33, "PBEsol": 1.26, "RPBE": 1.23}, "end_over_start_eV": {"r²SCAN": 1.32, "PBEsol": 1.23, "RPBE": 1.22}, "substitution_energy_eV": {"r²SCAN": 0.1, "PBEsol": -0.06, "RPBE": -0.01}, "binding_to_the_vacancy_eV": {"r²SCAN": 0.06, "PBEsol": 0.02, "RPBE": 0.0}, "activation_over_the_host's_own_atom_eV": {"r²SCAN": -0.82, "PBEsol": -0.8, "RPBE": -0.76}, "barrier_of_the_host's_own_atom_eV": {"r²SCAN": 2.09, "PBEsol": 2.05, "RPBE": 1.98}, "vacancy's_formation_energy_with_no_guest_eV": {"r²SCAN": 0.49, "PBEsol": 0.74, "RPBE": 0.46}, "log10_of_the_hop's_rate_per_s": {"100 °C": {"r²SCAN": -5.1, "PBEsol": -4.2, "RPBE": -3.7, "spread": 1.4}, "400 °C": {"r²SCAN": 3.2, "PBEsol": 3.7, "RPBE": 3.9, "spread": 0.7}}, "in_r²SCAN": {"with_no_vacancy": {"distance_from_the_site_Å": 0.1, "neighbours": {"N": {"count": 1, "shortest_Å": 2.49, "mean_Å": 2.49}, "Ru": {"count": 5, "shortest_Å": 2.81, "mean_Å": 2.94}, "Ta": {"count": 7, "shortest_Å": 2.65, "mean_Å": 3.0}}, "charge_e": -0.6, "volume_Å³": 17.8, "moment_μB": 0.0}, "at_the_start": {"neighbours": {"N": {"count": 1, "shortest_Å": 2.1, "mean_Å": 2.1}, "Ru": {"count": 4, "shortest_Å": 2.76, "mean_Å": 2.87}, "Ta": {"count": 6, "shortest_Å": 2.6, "mean_Å": 2.93}}, "charge_e": -0.49, "volume_Å³": 17.8, "moment_μB": 0.0, "atoms_near": "N 0.49 -1.96 -0.59; Ta -1.82 0.15 1.84; Ru -1.15 2.42 0.66; N 1.05 1.21 -2.25; Ta -1.06 1.52 -2.09; Ru -0.88 -1.57 -2.13; Ta 1.30 2.43 -0.44; Ta 0.85 -1.04 2.56; Ru 0.69 1.54 2.40; Ru -2.92 0.40 -0.65; Ta -1.30 -2.83 0.15; Ta 1.86 -1.93 -2.11; N -0.12 -2.84 1.93; N 2.71 -1.54 1.65; Ta 1.58 -3.14 0.77"}, "at_the_top": {"neighbours": {"N": {"count": 2, "shortest_Å": 2.17, "mean_Å": 2.18}, "Ru": {"count": 1, "shortest_Å": 2.75, "mean_Å": 2.75}, "Ta": {"count": 9, "shortest_Å": 2.69, "mean_Å": 3.05}}, "charge_e": -0.39, "volume_Å³": 18.4, "moment_μB": 0.0, "atoms_near": "N 1.20 -0.69 -1.67; N 0.16 -1.14 1.86; Ta 0.39 1.19 -2.38; Ta 0.82 0.90 2.45; Ru 1.62 2.22 0.03; Ta -0.71 -1.55 -2.24; Ta -0.96 -2.63 0.75; N -2.12 -1.99 -0.87; Ta -1.33 2.71 -0.35; Ta -1.71 -0.58 2.60; N -1.63 1.62 -2.28; Ta 2.24 -1.73 1.67; Ta 3.17 0.24 -0.90; Ta 1.80 -2.66 -1.28; N 0.52 3.13 -1.50"}, "moving_most_across_the_top": "the guest", "at_the_end": {"neighbours": {"N": {"count": 2, "shortest_Å": 2.07, "mean_Å": 2.08}, "Ru": {"count": 1, "shortest_Å": 2.74, "mean_Å": 2.74}, "Ta": {"count": 9, "shortest_Å": 2.76, "mean_Å": 3.0}}, "charge_e": -0.41, "volume_Å³": 18.2, "moment_μB": 0.0}, "jump_Å": 3.03, "neighbours_left_behind": 8, "other_atoms_that_moved_over_1_Å": [], "band": [[0.0, 0.0], [0.1, 0.05], [0.6, 0.37], [1.1, 0.91], [1.5, 1.11], [1.9, 1.17], [2.3, 1.31], [2.6, 1.39], [3.0, 1.35]], "moved_with_spin": false, "rise_in_the_cell's_pressure_from_start_to_top_GPa": 0.6, "estimated_change_at_a_relaxed_volume_eV": {"barrier": 0.01}}, "notes_on_the_results": {"doubts": ["The end lies under 0.05 eV below the top, on the band or in the single points, so the guest may fall straight back."]}}], "run_times": ["r²SCAN relaxations and elastic bands in our DFT code, for a hop into a vacancy, 4 runs (107 atoms): 36 to 71 s each on one H200.", "searches for lower electronic states, and single points in r²SCAN, PBEsol and RPBE, in our DFT code, 6 runs (107 to 108 atoms): 45 to 153 s each on one H200.", "a search for paths on the learned potential PET-MAD-S 1.6, 4 runs (107 atoms): 634 to 721 s each on 4 vCPUs (AMD EPYC).", "r²SCAN relaxations and elastic bands in our DFT code, for a hop into a vacancy, 4 runs (107 atoms): 40 to 178 s each on one H100.", "searches for lower electronic states, and single points in r²SCAN, PBEsol and RPBE, in our DFT code, 9 runs (107 to 108 atoms): 48 to 214 s each on one H100.", "r²SCAN relaxations in our DFT code, of a guest on the host's site, 4 runs (108 atoms): 190 to 1,184 s each on 8 vCPUs (AMD EPYC, Intel Xeon).", "r²SCAN relaxation of an element's crystal in our DFT code, 3 runs (1 to 2 atoms): 9 to 12 s each on 8 vCPUs (AMD EPYC).", "PBEsol relaxation of an element's crystal in our DFT code, 3 runs (1 to 2 atoms): 8 to 9 s each on 8 vCPUs (AMD EPYC).", "RPBE relaxation of an element's crystal in our DFT code, 3 runs (1 to 2 atoms): 8 to 9 s each on 8 vCPUs (AMD EPYC)."]}